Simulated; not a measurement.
{"formula": "CdSiN2", "space_group": "Pna2_1", "property": "Seebeck coefficient against doping and temperature", "of": {"carriers": "holes"}, "method": {"name": "Boltzmann equation at a constant relaxation time, on r²SCAN's bands with spin–orbit coupling", "program": "The DFT code and BoltzTraP2 26.3.1", "known_error": "In our only tests with gaps over 1 eV in r²SCAN, on three oxides and TiCoSb, whose gaps reach 2.2 eV, it fell short of all 14 measured coefficients, typically by a third."}, "notes": ["BoltzTraP2 interpolated the bands from 288 k-points that symmetry leaves distinct, and misses further points near the edges by about 2 meV.", "Each mass is that of one parabolic band with as many holes and the same conductivity or Seebeck coefficient.", "The values without an axis are for grains of all orientations side by side.", "While one sign of carrier conducts, the coefficient depends on how the relaxation time changes with energy, and not on its length. The second set of values has scattering in proportion to the density of states, which in doped crystals missed measurements by more, nearly always falling short, and sometimes had the wrong sign.", "Doping only moves the Fermi level in the static crystal's bands, which is crude at 10²¹ per cm³. Phonon drag and polarons are left out, and whether the crystal can be so doped or so heated isn't calculated.", "The remaining notes are on the crystal's structure and ground state.", "The gap in r²SCAN is typically 20 to 30% too narrow, by our tests."], "caution": "Some of these results are doubtful; see the notes after them.", "structure": {"cell": {"a": 5.379, "b": 6.714, "c": 5.25}, "sites": [["Cd", "4a", 0.0756, 0.1241, 0], ["Si", "4a", 0.0628, 0.6248, 0.0036], ["N", "4a", 0.0375, 0.5801, 0.3303], ["N", "4a", 0.1244, 0.1696, 0.4274]], "relaxed_in": "r²SCAN", "starting_structure": "a calculated one from the Alexandria database"}, "values": {"net_doping_per_cm3": [1e+18, 1e+19, 1e+20, 1e+21], "seebeck_coefficient_microvolt_per_K": {"300 K": [606, 409, 219, 78], "600 K": [704, 506, 311, 136], "900 K": [758, 559, 362, 175]}, "seebeck_coefficient_with_scattering_by_density_of_states_microvolt_per_K": {"300 K": [544, 347, 164, 36], "600 K": [638, 440, 246, 79], "900 K": [692, 493, 297, 115]}, "seebeck_coefficient_by_axis_microvolt_per_K": {"a": {"300 K": [594, 396, 207, 70], "600 K": [691, 493, 299, 130], "900 K": [754, 556, 360, 179]}, "b": {"300 K": [607, 410, 220, 74], "600 K": [698, 499, 303, 123], "900 K": [744, 546, 348, 158]}, "c": {"300 K": [609, 412, 222, 81], "600 K": [710, 511, 316, 142], "900 K": [762, 564, 367, 179]}}, "conductivity_over_relaxation_time_1e18_per_ohm_m_s": {"300 K": [0.024, 0.24, 2.4, 22], "600 K": [0.022, 0.22, 2.2, 20], "900 K": [0.02, 0.2, 1.9, 18]}, "conductivity_over_relaxation_time_by_axis_1e18_per_ohm_m_s": {"a": {"300 K": [0.011, 0.11, 1.1, 8.6], "600 K": [0.0094, 0.094, 0.92, 7.8], "900 K": [0.0079, 0.079, 0.78, 6.9]}, "b": {"300 K": [0.016, 0.16, 1.5, 14], "600 K": [0.014, 0.14, 1.4, 12], "900 K": [0.012, 0.12, 1.2, 10]}, "c": {"300 K": [0.046, 0.46, 4.6, 43], "600 K": [0.044, 0.43, 4.3, 41], "900 K": [0.039, 0.39, 3.9, 36]}}, "fermi_level_below_the_valence_band_top_eV": {"300 K": [-0.11, -0.05, 0.02, 0.14], "600 K": [-0.29, -0.17, -0.05, 0.12], "900 K": [-0.49, -0.31, -0.13, 0.08]}, "conductivity_mass_in_electron_masses": {"300 K": [1.2, 1.2, 1.2, 1.3], "600 K": [1.3, 1.3, 1.3, 1.4], "900 K": [1.4, 1.4, 1.5, 1.6]}, "seebeck_mass_in_electron_masses": {"300 K": [2.4, 2.4, 2.4, 2.7], "600 K": [2.6, 2.6, 2.6, 2.7], "900 K": [2.6, 2.6, 2.6, 2.6]}, "highest_power_factor_over_relaxation_time_1e10_W_per_m_K2_s": {"300 K": 14, "600 K": 38, "900 K": 55}, "doping_at_that_power_factor_per_cm3": {"300 K": 4e+20, "600 K": 9e+20, "900 K": 1e+21}, "seebeck_coefficient_at_that_power_factor_microvolt_per_K": {"300 K": 117, "600 K": 147, "900 K": 175}, "gap_of_these_bands_eV": 1.98}, "ground_state": {"method": "r²SCAN", "program": "dft", "energy_above_hull_meV_per_atom": 17, "magnetic_order": "none"}, "notes_on_the_results": {"notes": ["The bands have a gap of 1.98 eV, against a gap of 1.99 eV without spin–orbit coupling.", "Within 0.3 eV of their top, the valence bands have maxima at the zone-boundary point k = (0, 0.5, 0.5) (one valley, shared by 2 bands). Here k is in the reciprocal axes of the conventional cell. Valleys with a barrier of under 15 meV between them count as one.", "The highest power factor is sought among the dopings of 10¹⁷ to 10²¹ per cm³ that give the coefficient the carriers' own sign, and leave the Fermi level within 0.5 eV of the gap. At 900 K it is still rising at one of those limits.", "The remaining notes are on the crystal's structure and ground state.", "Learned potentials relaxed some other structures of this formula and put them higher, and DFT didn't calculate them, so one may still be lower."]}, "run_times": {"this_property": ["r²SCAN+SOC single point with band energies, 3 runs (16 atoms, 54 k-points): from 22 s (bands at 45 k-points) to 57 s (bands at 150 k-points) on 16 vCPUs (AMD EPYC), summing to 2.0 min.", "BoltzTraP2, band interpolation and Boltzmann transport (16 atoms, 14 bands, 288 irreducible k-points): 7 s on 4 vCPUs (AMD EPYC).", "BoltzTraP2, band interpolation and search for valleys (16 atoms, 14 bands, 288 irreducible k-points): 3 s on 4 vCPUs (AMD EPYC).", "Together these used 33 vCPU-minutes."]}}